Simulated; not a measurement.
{"material": "amorphous Ge₃₅Se₃₆Te₂₉", "nominal_atomic_percent": {"Ge": 35.0, "Se": 36.0, "Te": 29.0}, "how_its_cells_were_made": "A learned potential (a NEP) cooled 6 melts of about 100 atoms (starting temperature 1200 K) at 0.7 K/ps, under 0.3 GPa, and another, PET-MAD, annealed them. VASP, in r²SCAN+rVV10 without spin, then relaxed each glass's atoms and volume at 0 K. The melts were cooled under a load, which was chosen to bring six trial glasses near their measured densities. So fast a quench leaves more disorder than a real glass has, and the composition may really crystallise or unmix.", "cell": "Number 1 of 6. One cell's values scatter about the glass's.", "atoms_in_the_cell": {"Ge": 35, "Se": 36, "Te": 29}, "structure": {"method": "A learned potential's quench, last relaxed in r²SCAN+rVV10 by our DFT code.", "cubic_cell_side_angstrom": 14.667, "positions_angstrom": {"Ge": [[8.63, 9.33, 12.74], [10.47, 8.57, 1.21], [4.53, 13.93, 5.64], [10.46, 13.0, 13.03], [11.62, 3.05, 1.11], [0.76, 1.43, 10.93], [1.83, 14.01, 13.27], [3.33, 8.08, 14.64], [13.47, 9.79, 6.08], [10.65, 6.29, 4.49], [3.85, 4.54, 3.06], [13.47, 9.61, 10.7], [0.31, 10.54, 13.99], [0.71, 12.56, 4.99], [9.07, 0.6, 1.05], [3.15, 4.4, 6.57], [9.32, 3.06, 10.05], [6.83, 9.98, 9.71], [10.58, 12.33, 8.63], [13.5, 8.1, 7.91], [5.3, 10.77, 12.82], [11.28, 5.19, 7.7], [7.52, 13.44, 3.93], [4.56, 11.83, 2.23], [4.24, 4.22, 14.23], [7.31, 4.75, 7.09], [3.79, 0.68, 3.65], [10.56, 3.81, 4.45], [11.93, 12.46, 5.64], [4.95, 7.47, 7.53], [8.09, 2.87, 1.79], [14.57, 2.73, 13.6], [12.9, 10.93, 2.12], [2.04, 1.2, 7.61], [6.58, 10.33, 5.75]], "Se": [[11.11, 1.46, 9.96], [5.85, 14.09, 2.37], [11.29, 0.9, 0.2], [1.31, 4.02, 5.08], [2.8, 0.28, 11.14], [11.31, 10.21, 5.12], [3.5, 14.01, 7.82], [9.97, 10.95, 11.68], [1.11, 2.47, 0.99], [10.52, 10.91, 1.14], [13.58, 5.78, 7.41], [11.08, 3.08, 6.67], [6.46, 7.94, 5.73], [12.89, 4.26, 14.17], [11.72, 8.72, 9.36], [12.42, 2.82, 3.33], [7.04, 10.13, 14.33], [13.89, 0.65, 12.62], [9.76, 4.49, 1.17], [13.82, 12.36, 0.25], [10.04, 6.93, 6.7], [0.67, 10.08, 4.64], [6.26, 11.91, 10.98], [2.72, 6.73, 6.87], [6.88, 14.17, 6.1], [13.59, 11.9, 7.3], [9.73, 7.55, 13.84], [7.63, 8.12, 10.95], [9.61, 14.24, 3.14], [10.51, 5.13, 9.93], [8.4, 2.83, 4.2], [4.98, 4.18, 12.0], [5.83, 5.75, 8.83], [10.44, 13.9, 6.74], [2.98, 3.17, 8.57], [1.02, 3.67, 11.75]], "Te": [[3.43, 1.79, 0.18], [1.71, 9.64, 1.3], [0.87, 8.71, 9.38], [8.37, 10.68, 7.76], [6.28, 2.0, 12.48], [13.12, 13.35, 3.51], [14.34, 1.02, 8.63], [3.55, 7.19, 3.62], [1.28, 1.45, 5.1], [2.27, 13.28, 2.66], [7.34, 2.44, 8.55], [9.64, 14.13, 10.5], [8.71, 3.21, 12.6], [4.2, 11.29, 5.18], [13.51, 8.6, 13.07], [5.28, 3.65, 5.34], [7.96, 13.73, 13.98], [5.31, 8.04, 1.67], [4.43, 9.66, 8.79], [1.42, 11.69, 11.84], [3.83, 8.69, 12.18], [4.22, 12.75, 14.04], [8.06, 10.91, 3.7], [13.15, 6.93, 4.13], [12.75, 7.32, 1.44], [13.53, 12.21, 10.89], [2.18, 5.75, 0.0], [6.18, 4.86, 1.36], [8.9, 7.57, 3.09]]}}, "density": {"method": "The volume that VASP's r²SCAN+rVV10 gave after the learned potential's quench.", "known_error": "It was about 4% under the measured density in 32 chalcogenide glasses and films.", "g_per_cm3": 4.78}, "thermal_conductivity": {"method": "Calculated by the harmonic theory of Allen and Feldman, in r²SCAN+rVV10 without spin, by our plane-wave PAW DFT code. That relaxed the cell's atoms again at its volume, to 0.003 eV/Å, and found its force constants by perturbation theory, at 300 eV and Γ. They were interpolated to 4×4×4 wavevectors, with the long-ranged forces of the Born charges. A mode's diffusivity sums its couplings to the others by the heat flux, and we gave that sum's delta function a Gaussian's standard deviation of 0.36 meV, which is four spacings of the lower half of the modes. The modes have Bose–Einstein statistics, and the structure is frozen at every temperature. Anharmonicity, the long free paths of sound waves, any electrons' heat and a film's interfaces are left out.", "known_error": "It usually reads low, and it failed its check on changes. For about 35 chalcogenide glasses and films at room temperature, it gave a median of about 0.75 of the measured value, and 0.6 to 1.15 for eight in ten. Most bulk selenides read about 0.7, as did Ge₂Sb₂Te₅, the best-measured film, while one laboratory's films and two Te-rich glasses mostly read high. It followed the changes among bulk Ge–Ga–Se glasses, but among like tellurides it did worse than assuming none. Other temperatures are unchecked, and many such glasses soften or crystallise below 600 K.", "at_300_k_w_per_m_k": 0.135, "along_x_y_and_z_at_300_k_w_per_m_k": [0.117, 0.123, 0.165], "by_temperature_w_per_m_k": {"100 K": 0.124, "150 K": 0.13, "200 K": 0.133, "250 K": 0.134, "300 K": 0.135, "400 K": 0.136, "500 K": 0.136, "600 K": 0.136}}, "dielectric_response": {"method": "Perturbation theory in r²SCAN+rVV10 by our DFT code, on one shifted k-point, with the ions' part from the harmonic modes at Γ. One soft mode can dominate that part in a cell.", "known_error": "These weren't checked against measurements, and defect levels in a quenched cell's gap can inflate them. In 99 chalcogenide cells the electronic constant was a median 6% above that of a method in VASP, and the static one 9%. In this cell, the program warned that the k-points may be too few for this response.", "electronic_dielectric_constant": 9.61, "static_dielectric_constant": 15.9, "mean_born_charges_e": {"Ge": 2.27, "Se": -1.58, "Te": -0.78}}, "run_times": ["r²SCAN+rVV10 relaxation, perturbation theory with a field and Allen–Feldman sums in our DFT code (100 atoms): 1,074 s on 16 vCPUs (AMD EPYC)."]}